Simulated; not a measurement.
{"formula": "NaPb2BiCl8", "space_group": "P2/m", "property": "refractive index and optical absorption", "method": {"name": "r²SCAN with spin–orbit coupling, by independent particles, with the shift that would give HSE06's gap without the coupling, and without excitons, local fields or phonons", "program": "dft", "known_error": "In our tests it missed 15 measured gaps of compounds of Tl, Pb or Bi by 0.4 eV on average, mostly too low, and eight refractive indices were 4% too high."}, "notes": ["Each transition is smeared by 0.1 eV, which limits how well an onset is placed.", "In our tests on five halides of Tl or Pb, HSE06's gap with the coupling was 0.4 to 1.0 eV narrower than the measured one.", "The remaining notes are on the crystal's structure and ground state.", "Without spin–orbit coupling, the gap in r²SCAN+rVV10 of a compound of Pb, Bi or Po can be far wider than the real one, as it is in PbTe and Bi₂Te₃.", "With spin–orbit coupling a gap in r²SCAN+rVV10 is usually too narrow, so it needn't be nearer the real one than the gap without."], "structure": {"cell": {"a": 6.4, "b": 8.48, "c": 6.601, "beta": 90.06}, "sites": [["Na", "1a", 0, 0, 0], ["Pb", "2l", 0.5, 0.2414, 0.5], ["Bi", "1b", 0, 0.5, 0], ["Cl", "2m", 0.2517, 0, 0.6566], ["Cl", "2n", 0.231, 0.5, 0.6554], ["Cl", "4o", 0.2397, 0.2586, 0.1411]], "relaxed_in": "r²SCAN+rVV10", "starting_structure": "a calculated one from the Alexandria database"}, "values": {"refractive_index_at_long_wavelengths": 2.04, "electronic_permittivity": 4.15, "refractive_index_at_589_nm": 2.15, "refractive_index_at_589_nm_by_polarisation": {"at 33° from c": 2.13, "along b": 2.15, "at 33° from a": 2.16}, "birefringence_at_long_wavelengths": 0.03, "birefringence_at_589_nm": 0.032, "abbe_number": 11, "onset_of_direct_absorption_at_1_per_μm_eV": 3.09, "onset_above_band_gap_eV": 0.27, "onset_of_direct_absorption_at_10_per_μm_eV": 3.27, "direct_absorption_at_589_nm_per_μm": 0, "efficiency_of_an_ideal_solar_cell_0.5_μm_thick_by_direct_absorption_percent": 3.1}, "ground_state": {"method": "r²SCAN+rVV10", "program": "dft", "energy_above_hull_meV_per_atom": 46, "magnetic_order": "none"}, "notes_on_the_results": {"notes": ["Every transition is moved up by 0.52 eV, which without the coupling would make the least direct gap 4.10 eV, as in HSE06. The coupling narrows r²SCAN's least direct gap by 1.01 eV, to 2.57 eV, which the shift makes 3.09 eV. It narrows r²SCAN's band gap by 1.02 eV, and the same change turns the 3.84 eV in HSE06 into 2.82 eV.", "The polarisations' onsets lie close together: their spread, from where one reaches 1 per μm to where all do, is 0.04 eV.", "Up to 10 eV, the mean ε₂, smoothed by 0.1 eV, has peaks of 2.2 at 3.5 eV, 5.4 at 5.0 eV, 4.9 at 5.8 eV and 4.7 at 6.8 eV.", "Sunlight (AM1.5G) offers 2.9 mA/cm² above the band gap of 2.82 eV, of which a film 500 nm thick on a mirror, with no reflection at its front, absorbs 1.4 by direct transitions. With only the radiative loss of a perfect absorber with that gap, a film's efficiency would be 3.1%.", "Without the coupling, by the same functional and shift, absorption would reach 1 per μm at 4.18 eV, which is 0.34 eV above its band gap of 3.84 eV; the index at 589 nm would be 2.06; the Abbe number would be 18.2; a film's efficiency would be 0.0%."]}, "run_times": {"this_property": ["r²SCAN single point, 2 runs (12 atoms): 8 s (36 k-points) and 14 s (96 k-points) on 4 vCPUs (Intel Xeon).", "r²SCAN single point with band energies (12 atoms, 36 k-points, bands at 89 k-points): 13 s on 16 vCPUs (Intel Xeon).", "r²SCAN single point with band energies, 2 runs (12 atoms, 36 k-points): 8 s (bands at 10 k-points) and 14 s (bands at 36 k-points) on 4 vCPUs (Intel Xeon).", "HSE06 single point with band energies (12 atoms, 16 k-points, bands at 8 k-points): 21 s on 16 vCPUs (Intel Xeon).", "r²SCAN+SOC single point with band energies (12 atoms, 36 k-points, with a search for the band edges over many further k-points): 22 s on 16 vCPUs (Intel Xeon).", "r²SCAN+SOC single point with independent-particle optics (12 atoms, 36 k-points, 972-point k-mesh for the optics, 236 bands): 12 min on 16 vCPUs (Intel Xeon).", "r²SCAN single point with independent-particle optics (12 atoms, 36 k-points, 972-point k-mesh for the optics, 118 bands): 1.8 min on 16 vCPUs (Intel Xeon).", "r²SCAN single point with independent-particle optics (12 atoms, 54 k-points, 118 bands, k·p interpolation between the k-points): 47 s on 4 vCPUs (Intel Xeon).", "Together these used 4.1 vCPU-hours."]}}